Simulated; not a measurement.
{"material": "amorphous Si₇₇Zr₁₄B₉ oxide", "family": "silicate glasses and oxynitrides", "design": {"base": "Si", "second": "B", "second_percent": 9, "third": "Zr", "third_percent": 14, "fourth": null, "fourth_percent": 0, "nitrogen": 0}, "nominal_atomic_percent": {"B": 3.05, "O": 66.16, "Si": 26.06, "Zr": 4.74}, "method": "One cell of this glass, which learned potentials quenched from the melt and DFT then relaxed. One cell's values scatter about the glass's. Springs kept the hot anions from pairing. So fast a quench leaves more disorder than a real glass has, and the composition may really crystallise or unmix. VASP then calculated the cells in r²SCAN+rVV10 at one k-point, without spin. A cell counts as relaxed if no force is over 0.15 eV/Å. A learned potential proposes how the ions follow a strain or a field, and directions in which it slides are pinned. That can leave one cell's modulus a fifth too high. The moduli are Voigt's averages, an upper bound. Neighbours are counted within 1.32 times the cation's usual distance to its three nearest anions, and their means are over the cations. The mean bond length averages each kind of bond's median. The formation energy is from the elements' crystals and molecules, whose runs had their own cutoff and k-meshes, with no correction. The electrons' responses are plain r²SCAN's. The spectrum is of independent electrons on a finer mesh, with the empty bands raised by HSE06's shift. Tauc's line is fitted where α is 30,000 to 200,000 per cm, and no gap is given where it ends well below the cells' lowest transitions. The index is at 633 nm, from ε∞ in a finite field, with that spectrum's dispersion.", "check_against_measurements": {"summary": "Against measurements on dense films and bulk glasses of oxides and oxynitrides, this method's mean error, and its root-mean-square error in a change, were: density 1% low and 5% (45 cases); Young's modulus 18% low and 21% (29 cases); index 1% high and 3% (34 cases); dielectric constant κ 3% low and 37% (76 cases); Tauc gap 13% low and 23% (31 cases, and 1 with no value). Over amorphous materials of all sorts, they were 1% high and 2% for 50 bond lengths, and 1% high and 13% for 53 coordination numbers. No formation energy or thermal conductivity was compared.", "properties": {"density": {"bar": "met", "least_change_taken_as_resolved": "12%"}, "Young's modulus": {"bar": "missed, with an error in a change of 21% (23% among films), against a bar of 11% and 64% for predicting no change", "least_change_taken_as_resolved": "26%"}, "refractive index": {"bar": "missed, with an error in a change of 4.1% among films, against a bar of 3.5% and 19% for predicting no change", "least_change_taken_as_resolved": "7%"}, "dielectric constant κ": {"bar": "missed, with an error in a change of 37% (45% among films), against a bar of 15% and 90% for predicting no change", "least_change_taken_as_resolved": "57%"}, "Tauc gap": {"bar": "missed, with an error in a change of 23%, against a bar of 9% and 39% for predicting no change", "least_change_taken_as_resolved": "26%"}, "mean bond length": {"bar": "missed, with an error in a change of 2.7% among films, against a bar of 2% and 22% for predicting no change", "least_change_taken_as_resolved": "4%"}, "mean coordination number": {"bar": "missed, with an error in a change of 13% (15% among films), against a bar of 10% and 69% for predicting no change", "least_change_taken_as_resolved": "17%"}}}, "atoms_in_the_cell": {"B": 2, "O": 65, "Si": 26, "Zr": 5}, "density_g_per_cm3": 2.596, "youngs_modulus_gpa": 64.938, "mean_coordination": 4.121, "mean_bond_length_angstrom": 1.691, "formation_energy_ev_per_atom": -3.026, "static_dielectric_constant": 4.862, "refractive_index": 1.553, "tauc_gap_ev": 6.22, "bulk_modulus_gpa": 39.597, "shear_modulus_gpa": 26.469, "electronic_dielectric_constant": 2.376, "hse06_gap_between_levels_at_gamma_ev": 6.098, "failures": [], "structure_from_the_learned_potential": {"cubic_cell_side_angstrom": 11.298, "positions_angstrom": {"B": [[9.537, 5.059, 7.077], [8.072, 8.252, 4.906]], "O": [[8.699, 9.245, 4.151], [10.51, 1.2, 3.981], [1.841, 8.617, 1.845], [4.505, 11.074, 5.484], [0.49, 5.579, 4.186], [3.256, 5.606, 9.083], [5.253, 2.119, 1.03], [10.296, 8.158, 2.275], [9.928, 6.294, 7.549], [9.211, 7.035, 0.182], [9.468, 9.802, 8.16], [2.3, 6.078, 5.91], [1.244, 3.426, 5.409], [10.327, 3.988, 6.967], [0.524, 6.604, 0.797], [7.373, 4.386, 0.953], [8.684, 1.976, 5.803], [1.236, 8.155, 4.468], [2.856, 6.229, 2.013], [9.513, 10.609, 1.886], [2.535, 0.91, 8.153], [6.963, 1.635, 7.869], [6.372, 1.577, 5.229], [5.07, 6.298, 3.461], [8.47, 9.579, 10.938], [6.782, 7.692, 10.677], [3.061, 4.589, 4.054], [8.734, 0.867, 11.043], [0.812, 7.732, 7.07], [0.416, 10.345, 3.194], [2.76, 7.426, 10.971], [5.904, 5.994, 5.962], [3.195, 8.647, 6.077], [4.372, 1.816, 3.63], [0.092, 1.127, 7.07], [10.988, 8.009, 9.306], [8.292, 2.184, 2.273], [4.589, 2.338, 8.878], [7.469, 7.211, 4.258], [4.853, 5.76, 11.062], [0.796, 10.237, 8.35], [6.039, 4.113, 7.767], [2.353, 3.516, 7.961], [0.746, 5.572, 8.795], [9.832, 3.833, 4.188], [4.437, 4.095, 2.089], [6.889, 9.131, 8.405], [10.752, 10.414, 10.52], [10.306, 3.336, 0.016], [2.628, 2.146, 1.608], [2.942, 9.971, 3.785], [0.516, 3.803, 2.353], [7.751, 8.536, 1.791], [3.988, 2.208, 6.295], [1.906, 10.896, 6.011], [6.944, 4.56, 3.997], [7.688, 10.868, 6.54], [11.29, 1.016, 1.346], [1.791, 3.808, 10.523], [8.115, 8.35, 6.257], [4.701, 7.762, 9.233], [6.832, 3.055, 10.084], [6.885, 6.501, 8.385], [9.88, 5.597, 2.288], [8.218, 4.965, 6.66]], "Si": [[10.808, 9.611, 9.086], [1.757, 4.873, 4.956], [1.992, 4.593, 9.133], [1.895, 7.648, 5.882], [3.351, 2.262, 7.811], [6.366, 6.011, 4.408], [1.574, 9.243, 3.3], [9.426, 10.802, 0.077], [6.772, 5.429, 7.202], [2.004, 7.22, 1.072], [3.854, 5.377, 2.92], [0.008, 6.859, 8.187], [4.103, 2.395, 2.118], [3.901, 6.648, 10.116], [6.307, 7.806, 9.131], [8.08, 9.538, 7.377], [10.323, 6.816, 1.337], [3.183, 10.132, 5.378], [8.03, 8.15, 0.226], [9.036, 9.111, 2.59], [7.46, 1.143, 6.432], [1.305, 0.144, 7.418], [10.83, 4.695, 3.231], [6.137, 2.773, 8.652], [10.862, 0.32, 2.711], [4.722, 1.356, 5.132]], "Zr": [[5.668, 4.024, 0.285], [8.034, 2.929, 3.994], [8.528, 2.778, 0.347], [10.833, 2.462, 5.744], [0.87, 2.794, 0.737]]}}, "structure_relaxed_by_dft": {"cubic_cell_side_angstrom": 11.287, "positions_angstrom": {"B": [[9.514, 5.051, 7.071], [8.091, 8.233, 4.906]], "O": [[8.715, 9.231, 4.152], [10.503, 1.207, 3.982], [1.826, 8.606, 1.832], [4.485, 11.071, 5.486], [0.493, 5.57, 4.184], [3.26, 5.605, 9.05], [5.283, 2.125, 1.04], [10.286, 8.138, 2.267], [9.895, 6.282, 7.564], [9.193, 7.024, 0.177], [9.47, 9.786, 8.157], [2.294, 6.069, 5.923], [1.253, 3.415, 5.411], [10.309, 3.976, 6.967], [0.516, 6.581, 0.786], [7.372, 4.407, 0.949], [8.682, 1.969, 5.802], [1.238, 8.138, 4.457], [2.845, 6.221, 2.001], [9.505, 10.601, 1.89], [2.541, 0.901, 8.13], [6.945, 1.63, 7.858], [6.367, 1.567, 5.227], [5.07, 6.312, 3.44], [8.468, 9.575, 10.937], [6.771, 7.689, 10.662], [3.068, 4.6, 4.054], [8.733, 0.879, 11.036], [0.778, 7.719, 7.053], [0.409, 10.332, 3.194], [2.742, 7.413, 10.943], [5.882, 5.986, 5.941], [3.18, 8.643, 6.083], [4.365, 1.829, 3.632], [0.079, 1.122, 7.089], [10.982, 7.996, 9.318], [8.313, 2.191, 2.271], [4.576, 2.343, 8.884], [7.483, 7.194, 4.254], [4.847, 5.766, 11.044], [0.811, 10.214, 8.347], [6.025, 4.106, 7.756], [2.339, 3.507, 7.955], [0.74, 5.564, 8.788], [9.815, 3.828, 4.2], [4.43, 4.096, 2.081], [6.89, 9.123, 8.395], [10.749, 10.403, 10.519], [10.315, 3.362, 0.018], [2.638, 2.141, 1.594], [2.939, 9.956, 3.777], [0.516, 3.776, 2.368], [7.739, 8.526, 1.795], [3.995, 2.223, 6.294], [1.883, 10.889, 5.99], [6.928, 4.556, 3.97], [7.688, 10.851, 6.53], [11.274, 1.011, 1.336], [1.817, 3.827, 10.524], [8.13, 8.33, 6.258], [4.691, 7.769, 9.216], [6.838, 3.053, 10.072], [6.868, 6.493, 8.371], [9.865, 5.574, 2.286], [8.196, 4.956, 6.639]], "Si": [[10.808, 9.596, 9.087], [1.762, 4.867, 4.959], [1.993, 4.596, 9.119], [1.882, 7.638, 5.883], [3.346, 2.262, 7.804], [6.363, 6.013, 4.39], [1.569, 9.229, 3.29], [9.423, 10.8, 0.086], [6.75, 5.424, 7.184], [1.99, 7.209, 1.058], [3.851, 5.384, 2.91], [11.279, 6.851, 8.189], [4.111, 2.395, 2.112], [3.893, 6.648, 10.092], [6.298, 7.802, 9.118], [8.085, 9.522, 7.37], [10.304, 6.793, 1.33], [3.168, 10.123, 5.373], [8.015, 8.146, 0.227], [9.032, 9.099, 2.586], [7.458, 1.136, 6.427], [1.299, 0.136, 7.411], [10.816, 4.68, 3.236], [6.126, 2.771, 8.648], [10.849, 0.323, 2.71], [4.714, 1.361, 5.13]], "Zr": [[5.667, 4.031, 0.278], [8.016, 2.928, 3.993], [8.531, 2.794, 0.344], [10.825, 2.455, 5.749], [0.877, 2.791, 0.734]]}}, "run_times": ["melt and quench on the learned potential PET-MAD-S 1.6 (with VASP's single points, to correct its pressure), 6 runs (98 to 103 atoms): 3,771 to 7,371 s each on 4 vCPUs (AMD EPYC, Intel Xeon).", "r²SCAN+rVV10 relaxation in VASP, 6 runs (98 to 103 atoms): 345 to 954 s each on 16 vCPUs (AMD EPYC).", "r²SCAN response to a field in VASP, 4 runs (98 to 103 atoms): 868 to 2,184 s each on 16 vCPUs (AMD EPYC, Intel Xeon).", "r²SCAN+rVV10 force constants in VASP, 4 runs (98 to 103 atoms): 381 to 605 s each on 16 vCPUs (AMD EPYC, Intel Xeon).", "r²SCAN+rVV10 elastic constants in VASP, 6 runs (98 to 103 atoms): 835 to 1,547 s each on 16 vCPUs (AMD EPYC).", "HSE06 levels in VASP, 4 runs (98 to 103 atoms): 143 to 206 s each on 16 vCPUs (AMD EPYC, Intel Xeon).", "r²SCAN optical spectrum in VASP, 4 runs (98 to 103 atoms): 569 to 957 s each on 16 vCPUs (AMD EPYC).", "r²SCAN response to a field in VASP (again, by damped steps, as the Born charges had missed their sum rule) (98 atoms): 1,142 s on 16 vCPUs (Intel Xeon)."]}